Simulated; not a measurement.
{"formula": "Ge2OF5", "space_group": "C2/m", "property": "spin–orbit splittings at the band edges", "method": {"name": "r²SCAN with spin–orbit coupling", "program": "dft", "known_error": "In our tests on 11 semiconductors with no atom heavier than tellurium, r²SCAN's split-off energies were typically 5% under the measured ones (in Carrier and Wei, arXiv:cond-mat/0403409), while its gaps are usually too narrow, and its spin splittings have had only one test against measurement (Sakano et al., arXiv:1205.3005)."}, "notes": ["The bands, and so the gap, were made self-consistent with spin–orbit coupling, with no atom moved.", "The crystal has an inversion, which with time reversal keeps every level twofold, so no band's spins are split.", "Coordinates of k are in the reciprocal axes of the conventional cell.", "The remaining notes are on the crystal's structure and ground state.", "The gap of a halide in r²SCAN is typically 25 to 35% too narrow, by our tests."], "structure": {"cell": {"a": 8.509, "b": 6.208, "c": 7.698, "beta": 116.32}, "sites": [["Ge", "2a", 0, 0, 0], ["Ge", "2c", 0, 0, 0.5], ["Ge", "4i", 0.4726, 0, 0.1728], ["O", "4g", 0, 0.3064, 0], ["F", "4i", 0.1076, 0, 0.2548], ["F", "4i", 0.2173, 0, 0.9933], ["F", "4i", 0.3032, 0, 0.6531], ["F", "8j", 0.0838, 0.2977, 0.7024]], "relaxed_in": "r²SCAN", "starting_structure": "a guess, made by putting other elements into another crystal's structure, and relaxing or resizing it with learned potentials"}, "values": {"r²SCAN_gap_without_the_coupling_eV": 4.25, "r²SCAN_gap_with_the_coupling_eV": 4.24, "valence_top_at": "near k = (0, 0.56, 0.5)", "conduction_bottom_at": "zone-boundary point k = (0, 0, 0.5)", "valence_spin_splitting_meV": 0, "valence_spin_splitting_coefficient_α_eV_Å": 0, "conduction_spin_splitting_meV": 0, "conduction_spin_splitting_coefficient_α_eV_Å": 0}, "ground_state": {"method": "r²SCAN", "program": "dft", "energy_above_hull_meV_per_atom": 0, "magnetic_order": "none"}, "notes_on_the_results": {"notes": ["Without the coupling, neither edge is a threefold level that lies clear of the other bands, so no split-off energy is given."]}, "run_times": {"this_property": ["r²SCAN+SOC single point with band energies (16 atoms, 63 k-points, with a search for the band edges over many further k-points): 10 s on 16 vCPUs (AMD EPYC)."]}}